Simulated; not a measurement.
{"formula": "La2Co2Ge2N", "space_group": "C2/m", "property": "magnetic ground state among collinear orders", "method": {"name": "r²SCAN", "program": "dft", "known_error": "On metals of V to Ni other than oxides and halides in our tests, it told rightly whether a magnet has a net moment or is an antiferromagnet in 82 of 96, made strong magnets' net moments 14% too large on average, and gave moments to 13 of 22 that have no magnetic order. Its competing phases and elements may have used any of our builds. Put on one zero, their energies agreed within 0.13 meV per atom in nine of ten, but about one magnetic run in fifty ended in another state."}, "notes": ["The moments are spins alone, and a site's is that within a sphere whose radius is about 0.4 of its atom's shortest bond.", "The polarisation is averaged over about 0.1 eV.", "Moments that are too large can reverse the polarisation's sign, as they do in iron.", "In our tests r²SCAN made most magnetic metals' net moments too large, a few by over half. A weak moment can be several times too large, and even a large one may not be real."], "caution": "Some of these results are doubtful; see the notes after them.", "values": {"magnetic_order": "ferromagnetic", "kind_of_order_is_decided_in_this_method": false, "net_moment_μB_per_formula_unit": 2.38, "magnetisation_T": 0.22, "site_moments_μB": {"Co": 1.09, "N": 0.16}, "spin_polarisation_at_fermi_level_percent": 19, "list_of_orders": [{"order": "parallel spins", "energy_meV_per_magnetic_atom": 0}, {"order": "spins opposed in none of the Co–Co pairs at 3.03 Å, none at 3.65 Å, all at 5.62 Å and all at 5.84 Å", "energy_meV_per_magnetic_atom": 5.6}, {"order": "spins opposed in half of the Co–Co pairs at 3.03 Å, none at 3.65 Å, half at 5.62 Å and all at 5.84 Å", "energy_meV_per_magnetic_atom": 9.8}, {"order": "spins opposed in half of the Co–Co pairs at 3.03 Å, none at 3.65 Å, half at 5.62 Å and none at 5.84 Å", "energy_meV_per_magnetic_atom": 11.0}, {"order": "spins opposed in none of the Co–Co pairs at 3.03 Å, all at 3.65 Å, all at 5.62 Å and none at 5.84 Å", "energy_meV_per_magnetic_atom": 21}]}, "structure": {"cell": {"a": 11.266, "b": 4.009, "c": 7.102, "beta": 127.53}, "sites": [["La", "4i", 0.4478, 0, 0.7152], ["Co", "4i", 0.1872, 0, 0.0782], ["Ge", "4i", 0.1777, 0, 0.7328], ["N", "2a", 0, 0, 0]], "relaxed_in": "r²SCAN", "starting_structure": "a calculated one from the Alexandria database"}, "ground_state": {"method": "r²SCAN", "program": "dft", "energy_above_hull_meV_per_atom": 58}, "notes_on_the_results": {"notes": ["By their coarse meshes of k-points, the list's energies can be several meV off.", "The magnetic order is undecided, since the lowest states are too close to rank with confidence. One of them has opposed spins and no net moment, and the values are for another. The pairs that N bridges at over 140° are Co–N–Co at 3.65 Å (180°).", "This is the lowest state found from 14 collinear starts. The list's distances and energies, per Co, are from rougher runs with fewer k-points, on the structure relaxed from parallel spins. With the two compared states relaxed and with the full k-points, the best other state lies 3.7 meV per Co higher. The list leaves out further states, from +22 up.", "By our own fit to the orders' energies, the couplings compete. So a non-collinear order, which this search leaves out, may be lower."]}}